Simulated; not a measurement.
{"formula": "LiH2AsO4", "space_group": "Pna2_1", "property": "effective masses", "method": {"name": "r²SCAN without spin–orbit coupling or phonons, as the bare bands' conductivity masses, averaged over each edge's carriers at 300 K", "program": "The DFT code and BoltzTraP2 26.3.1", "known_error": "We have no test on bands as narrow as its holes', whose masses depend strongly on the functional, and whose real carriers often hop as small polarons, while in our tests the electrons' masses of 12 semiconductors were 8% off HSE06's."}, "notes": ["A carrier's mass is the harmonic mean over directions.", "The distance to the next band is the least at one k-point, among the states within 0.1 eV of the edge.", "The remaining notes are on the crystal's structure and ground state.", "The gap in r²SCAN is typically 20 to 30% too narrow, by our tests."], "values": {"electron_mass_mₑ": 0.6, "electron_masses_by_direction_mₑ": {"along c": 0.57, "along b": 0.59, "along a": 0.63}, "electron_density_of_states_mass_mₑ": 0.59, "effective_density_of_conduction_states_at_300_K_per_cm3": 1.1e+19, "conduction_bottom_at": "Γ", "distance_to_the_next_conduction_band_eV": 1.51, "hole_mass_mₑ": 17, "hole_masses_by_direction_mₑ": {"along c": 8.6, "along a": 26, "along b": 39}, "hole_density_of_states_mass_mₑ": 15, "effective_density_of_valence_states_at_300_K_per_cm3": 1.5e+21, "valence_top_at": "Γ", "distance_to_the_next_valence_band_eV": 0.0}, "structure": {"cell": {"a": 6.401, "b": 7.711, "c": 7.308}, "sites": [["Li", "4a", 0.0182, 0.2148, 0], ["H", "4a", 0.016, 0.8786, 0.0574], ["H", "4a", 0.0168, 0.3633, 0.3276], ["As", "4a", 0.1976, 0.5799, 0.1739], ["O", "4a", 0.0596, 0.0114, 0.5971], ["O", "4a", 0.0785, 0.3808, 0.2001], ["O", "4a", 0.0778, 0.691, 0.0097], ["O", "4a", 0.2191, 0.6864, 0.3694]], "relaxed_in": "r²SCAN", "starting_structure": "a measured one from the Crystallography Open Database"}, "ground_state": {"method": "r²SCAN", "program": "dft", "energy_above_hull_meV_per_atom": 5, "magnetic_order": "none"}, "run_times": {"this_property": ["r²SCAN single point with band energies, 5 runs (32 atoms, 36 k-points): from 11 s (bands at 39 k-points) to 57 s (bands at 320 k-points) on 16 vCPUs (AMD EPYC), summing to 2.8 min.", "BoltzTraP2, band interpolation and Boltzmann transport (32 atoms, 11 bands, 240 irreducible k-points): 4 s on 4 vCPUs (AMD EPYC).", "Together these used 45 vCPU-minutes."]}}